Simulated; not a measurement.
{"formula": "C17H11NO4", "space_group": "P-1", "property": "electric field gradients and quadrupole couplings", "method": {"name": "r²SCAN+rVV10", "program": "dft", "known_error": "In our tests on 74 crystals, 83 quadrupole couplings of various elements lay typically 10% from the measured ones, and within 25% four times in five, though small ones can be far off."}, "notes": ["The gradients are for atoms at rest. Vzz is the tensor's principal value of largest size. A coupling is the size of eQVzz/h, for the isotope's tabulated quadrupole moment Q (Stone, IAEA, INDC(NDS)-0833, 2021). A site's number counts its element's sites in the structure's order.", "Our tests had no ²H, and no ¹⁴N in a molecule. Where water or a CH₃, NH₃ or NH₄ group turns, a measured coupling is an average, and can be far smaller.", "The remaining notes are on the crystal's structure and ground state.", "In a crystal of molecules, the gap in r²SCAN+rVV10 was typically 35 to 45% narrower than by G₀W₀ in our tests."], "values": {"sites": {"C1": {"Vzz_1e21_V_per_m2": -3.54, "asymmetry": 0.75}, "C2": {"Vzz_1e21_V_per_m2": 2.13, "asymmetry": 0.58}, "C3": {"Vzz_1e21_V_per_m2": 3.36, "asymmetry": 0.07}, "C4": {"Vzz_1e21_V_per_m2": 2.78, "asymmetry": 0.13}, "C5": {"Vzz_1e21_V_per_m2": 3.12, "asymmetry": 0.39}, "C6": {"Vzz_1e21_V_per_m2": 3.42, "asymmetry": 0.1}, "C7": {"Vzz_1e21_V_per_m2": 3.42, "asymmetry": 0.08}, "C8": {"Vzz_1e21_V_per_m2": 3.23, "asymmetry": 0.05}, "C9": {"Vzz_1e21_V_per_m2": 2.44, "asymmetry": 0.42}, "C10": {"Vzz_1e21_V_per_m2": 3.54, "asymmetry": 0.14}, "C11": {"Vzz_1e21_V_per_m2": 2.37, "asymmetry": 0.62}, "C12": {"Vzz_1e21_V_per_m2": 3.43, "asymmetry": 0.7}, "C13": {"Vzz_1e21_V_per_m2": 4.48, "asymmetry": 0.19}, "C14": {"Vzz_1e21_V_per_m2": 2.39, "asymmetry": 0.6}, "C15": {"Vzz_1e21_V_per_m2": 3.09, "asymmetry": 0.12}, "C16": {"Vzz_1e21_V_per_m2": 3.36, "asymmetry": 0.71}, "C17": {"Vzz_1e21_V_per_m2": 3.37, "asymmetry": 0.47}, "H1": {"Vzz_1e21_V_per_m2": 2.81, "asymmetry": 0.06, "isotope": "2H", "quadrupole_coupling_size_MHz": 0.194, "highest_NQR_line_MHz": 0.149}, "H2": {"Vzz_1e21_V_per_m2": 2.84, "asymmetry": 0.04, "isotope": "2H", "quadrupole_coupling_size_MHz": 0.197, "highest_NQR_line_MHz": 0.149}, "H3": {"Vzz_1e21_V_per_m2": 2.84, "asymmetry": 0.03, "isotope": "2H", "quadrupole_coupling_size_MHz": 0.196, "highest_NQR_line_MHz": 0.149}, "H4": {"Vzz_1e21_V_per_m2": 2.91, "asymmetry": 0.05, "isotope": "2H", "quadrupole_coupling_size_MHz": 0.201, "highest_NQR_line_MHz": 0.154}, "H5": {"Vzz_1e21_V_per_m2": 2.79, "asymmetry": 0.05, "isotope": "2H", "quadrupole_coupling_size_MHz": 0.193, "highest_NQR_line_MHz": 0.147}, "H6": {"Vzz_1e21_V_per_m2": 2.68, "asymmetry": 0.06, "isotope": "2H", "quadrupole_coupling_size_MHz": 0.185, "highest_NQR_line_MHz": 0.142}, "H7": {"Vzz_1e21_V_per_m2": 2.89, "asymmetry": 0.06, "isotope": "2H", "quadrupole_coupling_size_MHz": 0.2, "highest_NQR_line_MHz": 0.153}, "H8": {"Vzz_1e21_V_per_m2": 2.92, "asymmetry": 0.04, "isotope": "2H", "quadrupole_coupling_size_MHz": 0.202, "highest_NQR_line_MHz": 0.154}, "H9": {"Vzz_1e21_V_per_m2": 2.7, "asymmetry": 0.07, "isotope": "2H", "quadrupole_coupling_size_MHz": 0.187, "highest_NQR_line_MHz": 0.144}, "H10": {"Vzz_1e21_V_per_m2": 2.72, "asymmetry": 0.07, "isotope": "2H", "quadrupole_coupling_size_MHz": 0.188, "highest_NQR_line_MHz": 0.144}, "H11": {"Vzz_1e21_V_per_m2": 2.61, "asymmetry": 0.05, "isotope": "2H", "quadrupole_coupling_size_MHz": 0.181, "highest_NQR_line_MHz": 0.138}, "O1": {"Vzz_1e21_V_per_m2": -13.8, "asymmetry": 0.11, "isotope": "17O", "quadrupole_coupling_size_MHz": 8.56, "highest_NQR_line_MHz": 2.56}, "O2": {"Vzz_1e21_V_per_m2": 15.3, "asymmetry": 0.49, "isotope": "17O", "quadrupole_coupling_size_MHz": 9.45, "highest_NQR_line_MHz": 2.72}, "O3": {"Vzz_1e21_V_per_m2": -15.5, "asymmetry": 0.05, "isotope": "17O", "quadrupole_coupling_size_MHz": 9.59, "highest_NQR_line_MHz": 2.88}, "O4": {"Vzz_1e21_V_per_m2": -15.7, "asymmetry": 0.09, "isotope": "17O", "quadrupole_coupling_size_MHz": 9.73, "highest_NQR_line_MHz": 2.91}, "N": {"Vzz_1e21_V_per_m2": -6.99, "asymmetry": 0.2, "Vzz_axis": "at 89° to its shortest bond (to C)", "isotope": "14N", "quadrupole_coupling_size_MHz": 3.45, "highest_NQR_line_MHz": 2.77}}}, "structure": {"cell": {"a": 6.819, "b": 8.424, "c": 11.877, "alpha": 96.03, "beta": 105.81, "gamma": 108.39}, "sites": [["C", "2i", 0.0373, 0.1965, 0.4608], ["C", "2i", 0.029, 0.7371, 0.4422], ["C", "2i", 0.0828, 0.557, 0.2544], ["C", "2i", 0.1008, 0.5157, 0.7124], ["C", "2i", 0.1267, 0.4227, 0.6174], ["C", "2i", 0.176, 0.1628, 0.8731], ["C", "2i", 0.1765, 0.0027, 0.8939], ["C", "2i", 0.212, 0.8109, 0.4094], ["C", "2i", 0.239, 0.719, 0.314], ["C", "2i", 0.2557, 0.3044, 0.967], ["C", "2i", 0.2602, 0.9906, 0.011], ["C", "2i", 0.283, 0.8417, 0.062], ["C", "2i", 0.3012, 0.4607, 0.5602], ["C", "2i", 0.341, 0.1321, 0.105], ["C", "2i", 0.3401, 0.2904, 0.0851], ["C", "2i", 0.4176, 0.077, 0.2182], ["C", "2i", 0.4283, 0.7973, 0.2701], ["H", "2i", 0.1018, 0.488, 0.178], ["H", "2i", 0.1116, 0.1753, 0.7818], ["H", "2i", 0.1127, 0.8938, 0.8198], ["H", "2i", 0.2194, 0.6404, 0.7605], ["H", "2i", 0.2511, 0.4268, 0.949], ["H", "2i", 0.3168, 0.5725, 0.5197], ["H", "2i", 0.3276, 0.9377, 0.4553], ["H", "2i", 0.4035, 0.4001, 0.1586], ["H", "2i", 0.4631, 0.4787, 0.6206], ["H", "2i", 0.4665, 0.6984, 0.223], ["H", "2i", 0.4252, 0.1211, 0.6569], ["O", "2i", 0.0547, 0.933, 0.6158], ["O", "2i", 0.234, 0.3114, 0.4667], ["O", "2i", 0.2342, 0.6951, 0.0114], ["O", "2i", 0.5005, 0.1605, 0.3198], ["N", "2i", 0.3777, 0.9028, 0.1854]], "relaxed_in": "r²SCAN+rVV10", "starting_structure": "a measured one from the Crystallography Open Database"}, "ground_state": {"method": "r²SCAN+rVV10", "program": "dft", "energy_above_hull_meV_per_atom": 210, "magnetic_order": "none"}, "notes_on_the_results": {"notes": ["By Löwdin's projections, N's p orbital along the axis of Vzz holds 1.54 electrons, and the two across it 1.19 each on average. These counts move charge from anions to cations, so they compare only between sites with like neighbours, and to about 0.03 electron. In our tests such counts followed large changes of a gradient, but not always those of about 10%."]}, "run_times": {"this_property": ["r²SCAN+rVV10 single point with electric field gradients (66 atoms, 72 k-points): 39 s on 16 vCPUs (Intel Xeon).", "r²SCAN+rVV10 single point (66 atoms, 72 k-points): 30 s on 16 vCPUs (AMD EPYC).", "Together these used 18 vCPU-minutes."]}}